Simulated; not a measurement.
{"formula": "LiTbGe", "space_group": "P-62m", "property": "band gap", "method": {"name": "HSE06, without phonons or spin–orbit coupling", "program": "our DFT code", "known_error": "In our tests HSE06 closed several narrow gaps, of up to 0.3 eV, and an optical one of 0.75 eV. A zero can also be false where the real crystal has a lower symmetry."}, "notes": ["The remaining notes are on the crystal's structure and ground state.", "Tb is calculated as trivalent, with its 4f electrons held in the core, so their moment and levels are left out. Its PAW file is pslibrary's, regenerated with an added f projector that was set by agreement with VASP."], "caution": "The crystal's structure or ground state is in some doubt; see the notes after the results.", "structure": {"cell": {"a": 7.089, "c": 4.245}, "sites": [["Li", "3f", 0.2328, 0, 0], ["Tb", "3g", 0.5782, 0, 0.5], ["Ge", "1b", 0, 0, 0.5], ["Ge", "2c", "1/3", "2/3", 0]], "relaxed_in": "r²SCAN", "starting_structure": "a calculated one from the Materials Project"}, "values": {"band_gap_eV": 0.0}, "ground_state": {"method": "r²SCAN", "program": "our DFT code", "energy_above_hull_meV_per_atom": 0, "band_gap_eV": 0.0, "magnetic_order_without_4f_moments": "none"}, "notes_on_the_results": {"notes": ["The valence and conduction bands overlap, by at least 0.10 eV.", "The remaining notes are on the crystal's structure and ground state.", "The ground state's bands, in r²SCAN, touch or overlap only slightly, and that functional can close a real gap."]}, "run_times": {"this_property": ["Our DFT code, HSE06 single point with band energies (9 atoms, 112 k-points, bands at 2 k-points): 60 s on 16 vCPUs (AMD EPYC)."]}}